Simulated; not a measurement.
{"material": "amorphous SiO₂/largely crystalline HfO₂ with an oxide layer of 50% Al and 50% Ga", "family": "dipole layers between amorphous silica and largely crystalline hafnia", "design": {"dopant": "Ga", "codopant": "Al", "share": 50}, "added_cations_1e14_per_cm2": {"Al": 3.63, "Ga": 3.63}, "method": "Learned potentials made this structure. NEP89 quenched the two films, and PET-MAD relaxed them, and then, with every mass set to 25 u, melted the middle of the stack at 5000 K, held it at 3200 K for 4.5 ps, cooled it to 1400 K in 9 ps and then to 100 K, and relaxed it. r²SCAN at 500 eV (PAW, Γ point, dipole correction) then relaxed it for up to 12 steps, towards 0.12 eV/Å. Atoms tagged 0 stayed where the potentials put them, and those tagged 2 moved as one body. The undoped stacks' and crystalline oxides' values were calculated beforehand in the DFT code, with the same PAW files. A threshold shift is the vacuum step of a blank, which is the same stack with a layer of HfO₂, less this stack's.", "check_against_measurements": "This method missed its check: for six elements, differences between mean shifts were 0.32 V off, where 0.25 was allowed and predicting no change gives 0.44. That supports a large change's direction, and not its size. The other quantities are unchecked. Measured with Al alone, in other stacks: +40 mV for each 10¹⁴/cm² (Suarez-Segovia et al., IEEE Electron Device Letters), and +0.12 V for 0.56 nm of its oxide (Zheng et al., IEEE Transactions on Electron Devices, 2022). No measured shift was compared for Ga.", "limits": "There is no silicon channel, gate metal or fixed charge, and the layer was put at the interface by hand. The potentials have no explicit long-range electrostatics. PET-MAD's energies favour large dipoles more than r²SCAN's do, so it probably exaggerates differences between layers. The slab's free faces can set its gap. The melt's height is fixed by an assumed volume for each oxide, which the added thickness mostly repeats.", "note": "This is one small glass. Its step scatters from glass to glass by 0.6 to 1.2 V, depending on the layer, so only the mean of many is a prediction. A state's shares are as the DFT code divides it among the atoms, and another division would give other shares.", "zero_of_the_shifts": "The blank only adds HfO₂ to HfO₂, which should shift nothing, yet its vacuum step lies 0.26 ± 0.05 V from that of the stack with no layer, for an unknown cause. So the zero of these shifts is unsure by about that much, and those from the blank were mostly more negative than the measured ones.", "threshold_shift_of_all_cells_V": {"mean": 0.173, "standard_error": 0.076, "cells": 128, "mean_from_the_stack_with_no_layer": 0.437}, "r2SCAN": {"vacuum_step_hafnia_less_silica_eV": -1.338, "slab_gap_eV": 3.96, "highest_filled_state_shares": {"Si": 0.01, "O": 0.95, "Hf": 0.05, "Al": 0.0, "Ga": 0.0}, "lowest_empty_state_shares": {"Si": 0.03, "O": 0.49, "Hf": 0.29, "Al": 0.02, "Ga": 0.17}, "threshold_shift_V": -0.081, "largest_force_left_eV_per_angstrom": 0.052, "dopants": {"Al": {"effective_coordination_number": 3.91, "oxygen_bond_angstrom": 1.759, "share_of_its_oxygens_on_Si": 0.46, "share_of_its_oxygens_on_Hf": 0.46}, "Ga": {"effective_coordination_number": 4.1, "oxygen_bond_angstrom": 1.883, "share_of_its_oxygens_on_Si": 0.5, "share_of_its_oxygens_on_Hf": 0.5}}, "Si_O_Si_bridges": 40, "oxygens_on_one_Si": 16, "O_O_bonds": 0}, "structure_from_the_learned_potentials": {"cell_angstrom": [10.5, 10.5, 29.0], "elements": "Si O O Si Si Si Si O O Si Si O Si O O O O O O Si O O Si O O O O Si O Si O Si O O O O O O Si O O O Si O Si O Si Si O Si O Si Si O O Si O O O O O O O Si O Si O O O O O O O O O Hf Hf Hf O O O Hf O Hf O Hf O Hf Hf Hf O O O Hf O O Hf Hf O O Hf Hf O O O Hf O O Hf O O Hf O O O O O Hf Hf O O Hf O O Hf O O Hf Hf O O O O O O O O O O O Hf O O O O Al O Al Ga O O O O O Ga Ga O Al Ga O O Al O O", "tags": "00011000001101010111011001100101111101110100111110001101111001001010101012121222221222212211211211212121112211121121212211221222211121121121112211111111111111111111", "positions_angstrom": [[0.76, 0.581, 6.145], [4.452, 4.374, 8.311], [8.65, 3.185, 7.034], [2.035, 4.268, 15.152], [9.654, 5.348, 10.547], [4.683, 7.5, 6.844], [5.706, 1.906, 6.237], [0.191, 9.733, 6.851], [2.17, 0.05, 5.492], [8.631, 1.666, 6.445], [6.873, 6.418, 10.967], [4.333, 7.883, 10.675], [9.533, 9.768, 7.994], [2.802, 2.897, 15.016], [4.379, 6.017, 6.231], [0.105, 4.746, 11.705], [1.183, 1.844, 7.07], [1.384, 1.232, 10.803], [8.208, 5.562, 11.258], [9.041, 1.062, 13.541], [5.341, 3.475, 5.972], [5.605, 10.041, 9.714], [6.459, 2.009, 14.5], [3.704, 10.429, 7.747], [3.813, 7.754, 8.2], [5.102, 9.504, 12.497], [10.155, 6.893, 10.238], [9.352, 4.511, 7.638], [2.787, 3.875, 6.334], [0.666, 5.688, 12.93], [4.206, 8.718, 5.854], [7.068, 4.991, 16.963], [10.1, 10.194, 9.476], [7.142, 6.455, 13.823], [9.465, 10.28, 14.426], [7.389, 1.126, 13.508], [7.197, 1.58, 5.694], [6.746, 8.028, 11.507], [3.252, 4.272, 9.48], [5.671, 5.628, 11.69], [8.646, 0.603, 7.687], [3.268, 3.511, 10.914], [1.56, 3.396, 7.281], [2.054, 3.38, 8.826], [3.232, 7.373, 9.625], [1.831, 4.879, 13.679], [0.768, 7.846, 11.0], [2.872, 1.902, 11.061], [1.875, 8.19, 9.871], [7.62, 7.162, 7.993], [9.89, 1.242, 5.451], [4.726, 0.668, 8.777], [5.43, 9.024, 10.984], [3.342, 1.501, 12.511], [8.622, 8.436, 7.99], [0.108, 0.217, 10.956], [6.916, 6.693, 9.373], [3.838, 1.336, 9.894], [5.068, 1.197, 14.927], [9.582, 4.357, 9.234], [0.354, 4.46, 7.002], [0.36, 9.262, 11.655], [4.675, 0.869, 5.517], [4.265, 4.461, 6.686], [9.558, 0.94, 11.984], [3.661, 10.243, 6.122], [2.885, 5.811, 9.785], [8.454, 5.859, 7.409], [1.36, 6.979, 12.227], [5.608, 1.663, 7.854], [8.283, 7.902, 15.719], [6.298, 7.531, 7.106], [0.578, 4.266, 15.938], [6.576, 1.533, 23.546], [5.512, 10.298, 17.652], [5.138, 1.532, 22.02], [6.281, 1.775, 17.721], [10.394, 5.027, 22.016], [6.251, 10.281, 21.734], [9.021, 5.026, 23.484], [3.725, 6.787, 21.541], [10.388, 1.531, 22.018], [5.988, 3.373, 13.788], [5.136, 8.533, 22.026], [3.723, 10.285, 21.538], [7.724, 10.28, 23.118], [8.983, 3.272, 21.533], [3.827, 6.961, 19.369], [7.726, 6.78, 23.119], [7.727, 3.277, 23.116], [0.845, 1.336, 16.478], [7.282, 6.424, 17.741], [3.765, 8.537, 23.498], [0.743, 5.083, 17.9], [8.373, 4.893, 15.906], [8.977, 6.782, 21.534], [3.856, 10.233, 19.301], [8.879, 10.251, 19.343], [1.324, 8.532, 23.546], [10.184, 4.96, 19.731], [2.474, 6.782, 23.123], [8.591, 3.396, 19.502], [6.26, 3.28, 21.725], [10.024, 1.701, 19.936], [0.541, 8.958, 16.329], [3.741, 3.12, 19.364], [1.01, 3.279, 21.725], [6.582, 5.028, 23.546], [0.858, 1.77, 18.393], [10.038, 6.776, 17.871], [4.722, 7.319, 17.486], [2.476, 3.279, 23.12], [7.136, 3.726, 17.968], [2.53, 1.311, 19.403], [1.003, 6.781, 21.732], [4.987, 8.565, 19.898], [1.001, 10.283, 21.732], [8.651, 6.679, 19.46], [2.472, 10.283, 23.122], [9.017, 8.532, 23.489], [10.076, 8.363, 19.91], [6.812, 8.436, 17.308], [3.767, 1.532, 23.495], [3.732, 3.278, 21.537], [5.809, 8.04, 13.678], [6.252, 6.782, 21.735], [1.33, 5.029, 23.546], [10.388, 8.532, 22.018], [5.143, 5.029, 22.022], [5.677, 8.903, 15.446], [7.661, 5.076, 20.011], [0.209, 10.287, 18.528], [8.973, 10.282, 21.532], [4.468, 5.043, 19.75], [5.023, 1.487, 19.867], [6.577, 8.531, 23.549], [1.916, 3.609, 18.592], [2.495, 8.684, 19.563], [1.324, 1.535, 23.547], [7.68, 1.456, 19.153], [0.907, 8.332, 18.367], [2.039, 6.506, 18.488], [3.77, 5.03, 23.491], [9.017, 1.526, 23.491], [10.019, 6.176, 13.942], [9.345, 9.346, 15.862], [7.242, 2.122, 15.941], [8.584, 6.371, 14.834], [9.484, 3.208, 15.86], [7.632, 8.525, 19.195], [4.581, 6.539, 14.21], [8.31, 9.932, 17.228], [2.879, 10.467, 14.871], [4.593, 2.722, 17.636], [4.33, 6.153, 16.09], [4.402, 10.164, 16.035], [9.554, 2.45, 14.238], [3.427, 1.529, 14.19], [5.808, 5.114, 13.466], [5.761, 5.022, 16.054], [2.724, 5.332, 16.192], [1.644, 10.346, 16.12], [2.964, 9.96, 17.328], [9.778, 3.223, 17.758]]}, "structure_after_r2SCAN": {"cell_angstrom": [10.5, 10.5, 29.0], "elements": "Si O O Si Si Si Si O O Si Si O Si O O O O O O Si O O Si O O O O Si O Si O Si O O O O O O Si O O O Si O Si O Si Si O Si O Si Si O O Si O O O O O O O Si O Si O O O O O O O O O Hf Hf Hf O O O Hf O Hf O Hf O Hf Hf Hf O O O Hf O O Hf Hf O O Hf Hf O O O Hf O O Hf O O Hf O O O O O Hf Hf O O Hf O O Hf O O Hf Hf O O O O O O O O O O O Hf O O O O Al O Al Ga O O O O O Ga Ga O Al Ga O O Al O O", "tags": "00011000001101010111011001100101111101110100111110001101111001001010101012121222221222212211211211212121112211121121212211221222211121121121112211111111111111111111", "positions_angstrom": [[0.76, 0.581, 6.145], [4.452, 4.374, 8.311], [8.65, 3.185, 7.034], [2.253, 4.251, 15.005], [9.733, 5.365, 10.52], [4.683, 7.5, 6.844], [5.706, 1.906, 6.237], [0.191, 9.733, 6.851], [2.17, 0.05, 5.492], [8.631, 1.666, 6.445], [6.957, 6.418, 10.951], [4.403, 7.862, 10.667], [9.533, 9.768, 7.994], [3.034, 2.89, 14.898], [4.379, 6.017, 6.231], [0.233, 4.757, 11.631], [1.183, 1.844, 7.07], [1.422, 1.237, 10.74], [8.306, 5.595, 11.254], [9.143, 1.058, 13.448], [5.341, 3.475, 5.972], [5.612, 10.045, 9.696], [6.601, 1.992, 14.419], [3.704, 10.429, 7.747], [3.813, 7.754, 8.2], [5.192, 9.488, 12.479], [10.231, 6.91, 10.205], [9.352, 4.511, 7.638], [2.787, 3.875, 6.334], [0.842, 5.683, 12.842], [4.206, 8.718, 5.854], [7.279, 4.94, 16.859], [10.131, 10.171, 9.453], [7.32, 6.435, 13.763], [9.576, 10.276, 14.319], [7.502, 1.117, 13.399], [7.197, 1.58, 5.694], [6.837, 8.042, 11.451], [3.253, 4.28, 9.477], [5.77, 5.636, 11.692], [8.646, 0.603, 7.687], [3.273, 3.527, 10.912], [1.56, 3.396, 7.281], [2.054, 3.38, 8.826], [3.272, 7.377, 9.634], [2.039, 4.877, 13.542], [0.836, 7.87, 10.967], [2.894, 1.917, 11.027], [1.938, 8.239, 9.85], [7.62, 7.162, 7.993], [9.89, 1.242, 5.451], [4.726, 0.668, 8.777], [5.486, 9.022, 10.959], [3.379, 1.45, 12.445], [8.622, 8.436, 7.99], [0.166, 0.213, 10.903], [6.933, 6.666, 9.362], [3.867, 1.389, 9.863], [5.229, 1.159, 14.831], [9.582, 4.357, 9.234], [0.354, 4.46, 7.002], [0.419, 9.274, 11.637], [4.675, 0.869, 5.517], [4.265, 4.461, 6.686], [9.605, 0.949, 11.885], [3.661, 10.243, 6.122], [2.895, 5.822, 9.787], [8.454, 5.859, 7.409], [1.491, 7.0, 12.158], [5.608, 1.663, 7.854], [8.485, 7.875, 15.642], [6.298, 7.531, 7.106], [0.799, 4.228, 15.779], [6.882, 1.489, 23.387], [5.692, 10.256, 17.541], [5.444, 1.488, 21.862], [6.518, 1.715, 17.645], [10.699, 4.984, 21.857], [6.556, 10.237, 21.575], [9.327, 4.982, 23.326], [4.03, 6.744, 21.382], [10.694, 1.488, 21.859], [6.13, 3.351, 13.702], [5.441, 8.489, 21.867], [4.028, 10.241, 21.379], [8.029, 10.236, 22.96], [9.288, 3.228, 21.374], [4.085, 6.92, 19.243], [8.032, 6.736, 22.96], [8.032, 3.233, 22.958], [1.085, 1.299, 16.314], [7.509, 6.373, 17.63], [4.07, 8.493, 23.339], [1.028, 5.062, 17.73], [8.57, 4.848, 15.792], [9.282, 6.738, 21.375], [4.098, 10.181, 19.172], [9.156, 10.22, 19.19], [1.63, 8.488, 23.387], [10.477, 4.928, 19.576], [2.779, 6.738, 22.964], [8.868, 3.354, 19.36], [6.565, 3.236, 21.566], [10.325, 1.668, 19.777], [0.724, 8.922, 16.17], [3.993, 3.086, 19.209], [1.315, 3.236, 21.566], [6.888, 4.984, 23.387], [1.131, 1.742, 18.226], [10.321, 6.74, 17.7], [4.966, 7.304, 17.36], [2.781, 3.236, 22.961], [7.371, 3.676, 17.86], [2.798, 1.27, 19.241], [1.308, 6.738, 21.574], [5.271, 8.519, 19.736], [1.306, 10.239, 21.573], [8.951, 6.636, 19.309], [2.777, 10.239, 22.963], [9.322, 8.488, 23.33], [10.377, 8.321, 19.752], [7.028, 8.388, 17.23], [4.072, 1.488, 23.336], [4.037, 3.234, 21.378], [5.968, 8.009, 13.599], [6.557, 6.739, 21.576], [1.635, 4.985, 23.387], [10.693, 8.489, 21.859], [5.448, 4.985, 21.863], [5.908, 8.885, 15.351], [7.967, 5.039, 19.877], [0.473, 10.254, 18.371], [9.278, 10.239, 21.373], [4.731, 5.001, 19.591], [5.302, 1.45, 19.705], [6.882, 8.487, 23.39], [2.181, 3.575, 18.432], [2.758, 8.635, 19.463], [1.63, 1.491, 23.388], [7.956, 1.419, 19.054], [1.197, 8.306, 18.206], [2.324, 6.481, 18.329], [4.076, 4.987, 23.332], [9.322, 1.483, 23.332], [10.21, 6.148, 13.876], [9.526, 9.331, 15.749], [7.41, 2.078, 15.836], [8.776, 6.349, 14.758], [9.708, 3.194, 15.731], [7.922, 8.481, 19.069], [4.742, 6.53, 14.157], [8.512, 9.934, 17.117], [3.086, 10.402, 14.757], [4.85, 2.695, 17.496], [4.532, 6.127, 16.006], [4.598, 10.113, 15.924], [9.691, 2.442, 14.115], [3.601, 1.481, 14.103], [5.972, 5.099, 13.453], [5.964, 4.99, 15.953], [2.915, 5.313, 16.07], [1.837, 10.284, 15.977], [3.132, 9.851, 17.205], [10.038, 3.193, 17.61]]}, "run_times": ["melt and quench of 2 cells with the learned potential PET-MAD, 64 runs (164 atoms): 2,013 to 5,082 s each on 4 vCPUs (AMD EPYC, Intel Xeon).", "r²SCAN relaxation, 128 runs (164 atoms): 107 to 628 s each on 16 vCPUs (AMD EPYC, Intel Xeon).", "HSE06 single point, 4 runs (164 atoms): 346 to 918 s each on 16 vCPUs (AMD EPYC, Intel Xeon)."]}